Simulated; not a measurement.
{"what": "The passage of one K atom through monolayer 1H-WSe₂ with two neighbouring empty Se columns.", "series": ["Metals through monolayer 1H-WSe₂ with two neighbouring empty Se columns (the metal changes)", "K through openings in monolayer 1H-WSe₂ (the opening changes)"], "method": "Plane-wave PAW DFT in our DFT code, with a smooth cutoff about 450 eV, Gaussian smearing of 0.01 eV, a dipole correction and a search for lower electronic states at each minimum and top. Structures, and every value that names no other method, are from r²SCAN+rVV10 on Γ alone, at its own lattice constant. The values of HSE06+rVV10, rev-vdW-DF2, RPBE are single points at those structures, and not their own minima or saddles. HSE06's rVV10 has our DFT code's own fitted damping. RPBE has no dispersion. Each value under energies includes the change that r²SCAN+rVV10 gave on a Γ-centred 3×3 k-mesh. The periodic cell is neutral, with one guest, and the sheet free-standing, with no substrate, metal film or field. Energies are static, with no zero-point or thermal terms, and with collinear spin and no spin–orbit coupling.", "search": "The learned potential PET-MAD-S 1.6 proposed the structures: it dropped the atom on up to ten spots of each face (or of one, where they're alike) and put it at 16 random places in the sheet, all within 3.1 Å of the defect's middle, and relaxed 14 ways through, of which 1 had its minima relaxed in DFT. The minima and tops given here were then relaxed in r²SCAN+rVV10, with every atom free and the cell fixed, the tops by a climbing elastic band. The atom was also dropped into the widest channel in r²SCAN+rVV10 itself. The path is the lowest over all those hops, which may be joined through copies by symmetry. Hops that looked far lower than the highest weren't climbed. No path was tried on which the atom stays behind in place of one of the sheet's, so a lower route may exist.", "lab_check": "The barriers are unchecked, as we found no measured one for a metal's passage through a known opening. Against related measurements, mostly on supported sheets or bulk crystals, r²SCAN+rVV10 missed two of our marks. Taking a top under the free atom's energy plus 0.3 eV as passable, it gave 4 of 5 reported outcomes (3 of them inferred with DFT's help), but not the only one that was blocked, Au at bilayer silica. For K on graphene it gave a binding 46% (0.46 eV) stronger, and a height just over 7% lower, than those on graphite, against marks of 25% and 7%. It met our marks on 6 bond lengths in graphene's holes (1.2% off on average; 4 are EXAFS fits of N-doped carbon powders) and on adatoms' sites and magnetism (5 of 6 right, but not Co's site).", "known_errors": "The search can miss a lower path or minimum. A second one, with other random starts and twice the effort, moved 5 of 58 random cases' barriers by over 0.1 eV: one down by 0.4 eV (53%), and four up by 8 to 14%. Another learned potential led DFT to a barrier over 0.1 eV lower in 2 of 27 (by 4 to 5%), and to such a deeper minimum in 1 of 28 (by 7% of its binding). Cells about twice as large moved 10 barriers by 0.05 eV on average (1.5% of their mean, but 45% of the smallest), and their binding energies by up to 7%, though the cases that depend most on the k-mesh weren't among them. In 4 cases VASP, on the same structures, differed by up to 0.02 eV in the barrier (at most 8%) and up to 0.13 eV in the binding energy (29% of that one).", "definitions": "A minimum counts if the guest has pulled none of the sheet's atoms from its place and lies within 3.9 Å of the defect's axis, or else only where no other was found. A landing is the lowest such one that an atom dropped from that side relaxed into, which can lie within the sheet, or at which the proposed paths stopped at over 2.2 Å from the middle on that side, if the way from there has the same top. A barrier is the path's top over that landing, so it leaves out the energy to get away again afterwards. The binding energy is the free atom's and the empty sheet's, less that of the deepest minimum that counts, which needn't lie on the path. A height is over the sheet's middle plane, as that lies about the atom. The solid metal is bcc K.", "empty_sheet": {"cell": "W27Se50", "unstrained_lattice_constant_A": 3.299, "faces_are_alike": true, "widest_straight_channel_radius_to_the_nuclei_A": 1.65, "cell_moment_muB": {"r²SCAN+rVV10": 0.0, "HSE06+rVV10": 0.0, "rev-vdW-DF2": 0.0, "RPBE": 0.0}, "highest_filled_and_lowest_empty_level_from_the_upper_vacuum_eV": {"r²SCAN+rVV10": [-5.37, -4.51], "HSE06+rVV10": [-5.61, -4.37]}, "about": "This is the lowest form that was found from starts near the plain cut. One whose atoms have hopped to other sites could be lower.", "largest_move_as_the_opening_relaxed_A": 0.38}, "free_atom_moment_muB": {"r²SCAN+rVV10": 1.0, "HSE06+rVV10": 1.0, "rev-vdW-DF2": 1.0, "RPBE": 1.0}, "energies": {"barrier_from_above_eV": {"r²SCAN+rVV10": 2.15, "HSE06+rVV10": 1.92, "rev-vdW-DF2": 2.38, "RPBE": 2.82}, "binding_energy_eV": {"r²SCAN+rVV10": 2.75, "HSE06+rVV10": 2.79, "rev-vdW-DF2": 2.36, "RPBE": 1.96}, "top_over_the_free_atom_eV": {"r²SCAN+rVV10": -0.59, "HSE06+rVV10": -0.87, "rev-vdW-DF2": 0.01, "RPBE": 0.86}, "deepest_minimum_over_the_solid_metal_eV": {"r²SCAN+rVV10": -1.83}, "top_over_the_solid_metal_eV": {"r²SCAN+rVV10": 0.33}, "deepest_minimum_over_an_adatom_on_the_perfect_sheet_eV": {"r²SCAN+rVV10": -1.53, "HSE06+rVV10": -1.64, "rev-vdW-DF2": -1.47, "RPBE": -1.5}, "top_over_an_adatom_on_the_perfect_sheet_eV": {"r²SCAN+rVV10": 0.63, "HSE06+rVV10": 0.27, "rev-vdW-DF2": 0.91, "RPBE": 1.33}}, "agreement": {"barrier_from_above": "The 4 functionals span 0.90 eV (42% of r²SCAN+rVV10's value), and agree on the sign.", "binding_energy": "The 4 functionals span 0.83 eV (30% of r²SCAN+rVV10's value), and agree on the sign.", "top_over_the_free_atom": "The 4 functionals span 1.73 eV (293% of r²SCAN+rVV10's value), and differ in sign."}, "rates": {"about": "log₁₀ of the passages a second of an atom at the upper landing, by Arrhenius's law with an assumed, and not calculated, attempt frequency of 10¹³ per second. It leaves out getting away on the far side, and the atom's leaving by easier ways.", "at_100_C": {"r²SCAN+rVV10": -16.0, "HSE06+rVV10": -12.9, "rev-vdW-DF2": -19.1, "RPBE": -25.1, "spread_in_decades": 12.2}, "at_400_C": {"r²SCAN+rVV10": -3.1, "HSE06+rVV10": -1.4, "rev-vdW-DF2": -4.8, "RPBE": -8.1, "spread_in_decades": 6.7}}, "landing_from_above": {"height_A": 3.35, "nearest_neighbours_A": {"Se": [3.45], "W": [3.67, 3.7]}, "guest_hirshfeld_moment_muB": 0.0, "guest_bader_charge_e": 0.87, "largest_move_of_a_sheet_atom_A": 0.19, "cell_moment_muB": {"r²SCAN+rVV10": 1.0, "HSE06+rVV10": 1.0, "rev-vdW-DF2": 1.0, "RPBE": 1.0}, "highest_filled_and_lowest_empty_level_from_the_upper_vacuum_eV": {"r²SCAN+rVV10": [-4.37, -3.9], "HSE06+rVV10": [-4.66, -3.77]}}, "top_of_the_path": {"height_A": -0.04, "nearest_neighbours_A": {"W": [2.85, 3.0, 3.01, 3.56, 3.66], "Se": [3.23, 3.26, 3.34, 3.38, 3.38, 3.42]}, "guest_hirshfeld_moment_muB": 0.01, "guest_bader_charge_e": 0.71, "sheet_bonds_opened": ["Se–W from 2.67 to 5.84 Å", "Se–W from 2.67 to 5.85 Å"], "sheet_bonds_made": ["Se–W from 3.69 to 2.53 Å", "Se–W from 3.69 to 2.53 Å", "Se–W from 4.32 to 2.68 Å", "Se–W from 4.32 to 2.68 Å"], "largest_move_of_a_sheet_atom_A": 1.77, "cell_moment_muB": {"r²SCAN+rVV10": 1.0, "HSE06+rVV10": 1.0, "rev-vdW-DF2": 1.0, "RPBE": 1.0}, "highest_filled_and_lowest_empty_level_from_the_upper_vacuum_eV": {"r²SCAN+rVV10": [-4.72, -4.35], "HSE06+rVV10": [-5.02, -4.28]}, "energy_of_bending_the_sheet_alone_eV": 0.99}, "path": {"about": "From above to below, in r²SCAN+rVV10, without the finer mesh. Energies count from the landing from above, and the images' include the smearing's entropy.", "steps": [{"minimum_eV": 0.0, "height_A": 3.35, "nearest_neighbours_A": {"Se": [3.45], "W": [3.67, 3.7]}}, {"hop": "climbed", "top_eV": 0.25, "images_height_A": [3.35, 3.36, 3.36, 3.37, 3.38], "images_eV": [0.0, 0.04, 0.16, 0.25, 0.22], "images_cell_moment_muB": [1.0, 1.0, 1.0, 1.0, 1.0]}, {"minimum_eV": 0.22, "height_A": 3.38, "nearest_neighbours_A": {"Se": [3.38, 3.46, 3.46, 3.49, 3.5], "W": [3.7, 3.72]}}, {"hop": "not climbed, as it looked far lower than the highest"}, {"minimum_eV": 0.52, "height_A": 3.66, "nearest_neighbours_A": {"Se": [3.15, 3.25, 3.31]}}, {"hop": "not climbed, as it looked far lower than the highest"}, {"minimum_eV": 0.19, "height_A": 3.39, "nearest_neighbours_A": {"Se": [3.13, 3.25, 3.27], "W": [3.75]}}, {"hop": "climbed", "top_eV": 2.08, "images_height_A": [3.39, 3.23, 2.57, 1.23, -0.04, -1.28, -2.64, -3.23, -3.39], "images_eV": [0.19, 0.97, 0.97, 1.88, 2.08, 1.85, 0.94, 0.98, 0.19], "images_cell_moment_muB": [1.0, 1.0, 1.0, 1.0, 1.0, 1.0, 1.0, 1.0, 1.0]}, {"minimum_eV": 0.19, "height_A": -3.39, "nearest_neighbours_A": {"Se": [3.13, 3.25, 3.27], "W": [3.75]}}, {"hop": "not climbed, as it looked far lower than the highest"}, {"minimum_eV": 0.52, "height_A": -4.04, "nearest_neighbours_A": {"Se": [3.18, 3.23, 3.23]}}, {"hop": "not climbed, as it looked far lower than the highest"}, {"minimum_eV": 0.22, "height_A": -3.38, "nearest_neighbours_A": {"Se": [3.38, 3.46, 3.46, 3.49, 3.5], "W": [3.7, 3.72]}}, {"hop": "a copy of another by symmetry", "top_eV": 0.25, "images_height_A": [-3.38, -3.37, -3.36, -3.36, -3.35], "images_eV": [0.22, 0.25, 0.16, 0.04, 0.0], "images_cell_moment_muB": [1.0, 1.0, 1.0, 1.0, 1.0]}, {"minimum_eV": 0.0, "height_A": -3.35, "nearest_neighbours_A": {"Se": [3.45], "W": [3.67, 3.7]}}], "crosses_this_far_from_the_axis_A": 3.5}, "structures": {"about": "Cartesian positions in Å, from r²SCAN+rVV10, of the guest and of 24 of the sheet's atoms about its way.", "cell": [[14.846, 8.572, 0.0], [-14.846, 8.572, 0.0], [0.0, 0.0, 17.0]], "empty": ["W 4.07 -3.30 0.00", "W 2.13 -0.62 0.00", "Se 3.93 -1.40 1.64", "Se 3.93 -1.40 -1.64", "W 5.68 -0.47 0.00", "W -0.66 -0.38 0.00", "W -2.23 2.23 0.00", "Se -2.43 4.16 1.64", "Se -2.43 4.16 -1.64", "W 0.53 2.15 0.00", "Se 2.18 1.26 1.67", "Se 2.18 1.26 -1.67", "W -0.82 5.17 0.00", "Se 0.76 4.10 1.64", "Se 0.76 4.10 -1.64", "W 3.99 2.30 0.00", "Se 5.69 1.42 1.65", "Se 5.69 1.42 -1.65", "W 2.43 5.15 0.00", "Se 4.08 4.21 1.65", "Se 4.08 4.21 -1.65", "W 0.82 -3.04 0.00", "Se -2.17 -1.25 1.72", "Se -2.17 -1.25 -1.72"], "landing_from_above": ["K -0.83 1.50 3.34", "W 4.07 -3.30 0.00", "W 2.15 -0.60 0.01", "Se 3.95 -1.40 1.65", "Se 3.94 -1.40 -1.64", "W 5.68 -0.47 0.00", "W -0.57 -0.55 -0.02", "W -2.18 2.27 -0.01", "Se -2.42 4.18 1.64", "Se -2.42 4.18 -1.65", "W 0.51 2.23 0.00", "Se 2.19 1.28 1.67", "Se 2.19 1.27 -1.66", "W -0.82 5.21 0.00", "Se 0.76 4.15 1.65", "Se 0.76 4.14 -1.65", "W 3.99 2.31 0.01", "Se 5.69 1.42 1.66", "Se 5.68 1.42 -1.65", "W 2.44 5.17 0.00", "Se 4.08 4.23 1.66", "Se 4.08 4.22 -1.65", "W 0.79 -3.05 0.00", "Se -2.18 -1.30 1.69", "Se -2.20 -1.30 -1.71"], "top_of_the_path": ["K 3.00 1.81 -0.04", "W 4.08 -3.26 0.00", "W 1.97 -1.02 0.00", "Se 3.93 -1.30 1.64", "Se 3.93 -1.30 -1.65", "W 5.80 -0.55 0.00", "W -0.65 -0.92 0.00", "W -2.35 2.51 0.00", "Se -2.41 4.30 1.71", "Se -2.41 4.30 -1.71", "W 0.02 2.20 0.00", "Se 0.64 0.41 1.72", "Se 0.63 0.41 -1.73", "W -0.78 5.19 0.00", "Se 0.83 4.05 1.62", "Se 0.83 4.05 -1.62", "W 5.49 3.18 0.00", "Se 5.92 1.35 1.67", "Se 5.92 1.35 -1.68", "W 2.43 5.33 0.00", "Se 4.13 4.48 1.67", "Se 4.14 4.49 -1.68", "W 0.88 -3.26 0.00", "Se -2.40 -1.43 1.72", "Se -2.40 -1.43 -1.71"]}, "run_times": ["relaxation with r²SCAN+rVV10 in our DFT code (3 atoms): 8 s on 8 vCPUs (AMD EPYC).", "starting structures, relaxed by the learned potential PET-MAD-S 1.6 (77 atoms): 65 s on 4 vCPUs (AMD EPYC).", "r²SCAN+rVV10 relaxations in our DFT code, with searches for lower electronic states, 25 runs (77 to 78 atoms): 145 to 573 s each on 16 vCPUs (AMD EPYC, Intel Xeon).", "a search for resting places and paths, by the learned potential PET-MAD-S 1.6 (78 atoms): 1,961 s on 8 vCPUs (AMD EPYC).", "r²SCAN+rVV10 climbing elastic band in our DFT code, with a search for lower electronic states at its top, 2 runs (78 atoms): 863 to 2,991 s each on 16 vCPUs (AMD EPYC, Intel Xeon).", "single points in our DFT code, with searches for lower electronic states, by r²SCAN+rVV10, rev-vdW-DF2, RPBE, 4 runs (1 to 78 atoms): 61 to 1,840 s each on 16 vCPUs (AMD EPYC, Intel Xeon).", "HSE06+rVV10 single point in our DFT code, started from r²SCAN+rVV10's, with searches for lower electronic states, 2 runs (78 atoms): 38 to 55 s each on one H100.", "single points in our DFT code, with searches for lower electronic states, by r²SCAN+rVV10 (77 atoms): 493 s on 16 vCPUs (Intel Xeon).", "HSE06+rVV10 single point in our DFT code, started from r²SCAN+rVV10's, with searches for lower electronic states, 2 runs (1 to 77 atoms): 13 to 48 s each on one H200.", "r²SCAN+rVV10 relaxation of the solid metal in our DFT code (1 atoms): 17 s on 8 vCPUs (AMD EPYC)."]}